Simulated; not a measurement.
{"formula": "Li3Ac2InPb4", "space_group": "P-4m2", "property": "Bader charges", "method": {"name": "r²SCAN, with Bader's analysis of the density", "program": "our DFT code", "known_error": "In our tests on over 100 crystals, our DFT code's and VASP's mean charges of an element differed by 0.01 e in the median, and by about 0.3 e at most, in perchlorates, where our DFT code's match a calculation with all the electrons."}, "notes": ["Sites are numbered by element in the order of the structure's list, and are given only where an element's atoms differ by 0.05 e or more.", "A Bader charge is not an oxidation state: in a salt it's usually smaller, and in an alloy it also counts how the atoms share the space.", "Our own script averages the atoms' charges, and gives any maximum of the density on a bond between two like atoms of a non-metal or metalloid to those atoms.", "Electrons between the atoms, as in an electride, count as an atom's unless the density has a maximum there.", "The values leave out spin–orbit coupling."], "values": {"mean_charges_e": {"Li": 0.85, "Ac": 1.6, "In": -0.15, "Pb": -1.4}, "charges_of_unlike_sites_e": {"Pb1": -1.26, "Pb2": -1.25, "Pb3": -1.54}, "mean_basin_volumes_Å3": {"Li": 3.8, "Ac": 30.3, "In": 30.0, "Pb": 41.7}}, "structure": {"cell": {"a": 4.766, "c": 11.843}, "sites": [["Li", "1a", 0, 0, 0], ["Li", "2g", 0, 0.5, 0.3774], ["Ac", "2g", 0, 0.5, 0.7391], ["In", "1b", 0.5, 0.5, 0], ["Pb", "1c", 0.5, 0.5, 0.5], ["Pb", "1d", 0, 0, 0.5], ["Pb", "2g", 0, 0.5, 0.1523]], "relaxed_in": "r²SCAN", "starting_structure": "a calculated one from the Alexandria database"}, "ground_state": {"method": "r²SCAN", "program": "our DFT code", "energy_above_hull_meV_per_atom": 0, "magnetic_order": "none"}, "run_times": {"this_property": ["Our DFT code, r²SCAN single point with Bader charges (10 atoms, 384 k-points): 30 s on 4 vCPUs (AMD EPYC)."]}}